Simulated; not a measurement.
{"formula": "Ba8Bi4O17", "space_group": "P1", "property": "surface energy and band edges", "of": {"face": "(1 0 0)", "terminations": ["BaO0.5 (out of BaO), with Bi at 0.55 Å beneath it as cut", "0.5 O (out of BaO), with O at 0.26 Å beneath it as cut"]}, "method": {"name": "r²SCAN on a slab", "program": "dft"}, "notes": ["The cut shares one plane's atoms unevenly between the two sides, and a face that ends in a whole plane can have very different values.", "The slab's two sides differ, so its energy and stress are their means, and any pair of numbers is in the order of the terminations.", "The slab is bare and stoichiometric. A learned potential (PET-OMat) chose its cut.", "The values leave out spin–orbit coupling.", "The remaining notes are on the crystal's structure and ground state.", "The gap in r²SCAN is typically 20 to 30% too narrow, by our tests."], "caution": "Some of these results are doubtful; see the notes after them.", "structure": {"cell": {"a": 6.281, "b": 6.312, "c": 14.055, "alpha": 102.6, "beta": 102.38, "gamma": 90.25}, "sites": [["Ba", "1a", 0, 0, 0], ["Ba", "1a", 0.0845, 0.6147, 0.1698], ["Ba", "1a", 0.1819, 0.2287, 0.321], ["Ba", "1a", 0.3598, 0.3812, 0.6905], ["Ba", "1a", 0.5073, 0.495, 0.0008], ["Ba", "1a", 0.6472, 0.7251, 0.3207], ["Ba", "1a", 0.7621, 0.3086, 0.4933], ["Ba", "1a", 0.8612, 0.9127, 0.6879], ["Bi", "1a", 0.2684, 0.805, 0.5044], ["Bi", "1a", 0.428, 0.9435, 0.8431], ["Bi", "1a", 0.5946, 0.1034, 0.1624], ["Bi", "1a", 0.9259, 0.4489, 0.8368], ["O", "1a", -0.0025, 0.5995, 0.4333], ["O", "1a", 0.0754, 0.0514, 0.5573], ["O", "1a", 0.0698, 0.5409, 0.987], ["O", "1a", 0.13, 0.6917, 0.8062], ["O", "1a", 0.1727, 0.2149, 0.8156], ["O", "1a", 0.3296, 0.9337, 0.1832], ["O", "1a", 0.4195, 0.3858, 0.1864], ["O", "1a", 0.4231, 0.7881, 0.6467], ["O", "1a", 0.4311, 0.0451, -0.0017], ["O", "1a", 0.4246, 0.0112, 0.4426], ["O", "1a", 0.4478, 0.5578, 0.4385], ["O", "1a", 0.6736, 0.6756, 0.8588], ["O", "1a", 0.7157, 0.1924, 0.8548], ["O", "1a", 0.7522, 0.8179, 0.1253], ["O", "1a", 0.7617, 0.1308, 0.3125], ["O", "1a", 0.783, 0.3551, 0.6841], ["O", "1a", 0.8417, 0.2823, 0.1337]], "relaxed_in": "r²SCAN", "starting_structure": "a calculated one from the Alexandria database", "slab": {"atoms": 174, "thickness_A": 18.4, "surface_cell": {"a": 12.62, "b": 14.06, "gamma": 102.6}}}, "values": {"mean_surface_energy_J_per_m2": null, "ionisation_energy_eV": null, "electron_affinity_eV": null}, "ground_state": {"method": "r²SCAN", "program": "dft", "energy_above_hull_meV_per_atom": 12, "magnetic_order": "none"}, "notes_on_the_results": {"notes": ["As cut, the slab has an electric field inside, from a polar cut or from charge that passes between its sides, and it wasn't relaxed. Another termination of this face needn't have one. Such a field tilts a slab's levels, and makes its energy depend on its thickness. So its figures are unreliable, and none is given as a value.", "The cut breaks 13.3 Ba–O (2.48 to 3.15 Å) and 4.6 Bi–O (2.06 to 2.39 Å) bonds per nm², besides 1.7 Ba–O (3.53 to 3.61 Å) contacts, for the two new faces together."], "on_the_method": {"known_error": "None applies, since it gives no value."}}, "run_times": {"this_property": ["The learned potential PET-OMat, first guess at the structure, which DFT may not use (29 atoms): 14 s on 4 vCPUs (AMD EPYC).", "The learned potential PET-OMat, screening and relaxations of candidate slabs, 4 runs (at most 128 atoms): from 4.9 min (1 face) to 19 min (16 faces) on 16 vCPUs, summing to 38 min.", "r²SCAN single point, 31 runs: from 14 s (29 atoms, 32 k-points) to 17 min (174 atoms, 20 k-points, cell with vacuum) on 16 vCPUs (AMD EPYC), summing to 1.8 h.", "r²SCAN relaxation in a fixed cell, 5 runs (cell with vacuum): from 29 s (29 atoms, 9 k-points, 6 steps) to 4.0 min (58 atoms, 36 k-points, 10 steps) on 16 vCPUs (AMD EPYC), summing to 9.4 min.", "HSE06 single point with band energies (29 atoms, 24 k-points, bands at 4 k-points): 79 s on 32 vCPUs (AMD EPYC).", "r²SCAN single point with band energies, 3 runs: from 10 s (29 atoms, 18 k-points, bands at 1 k-point) to 2.7 min (87 atoms, 10 k-points, bands at 17 k-points, cell with vacuum) on 16 vCPUs (AMD EPYC), summing to 3.2 min.", "HSE06 single point, 2 runs (cell with vacuum): 2.1 min (29 atoms, 16 k-points) and 2.8 min (58 atoms, 6 k-points) on 16 vCPUs (AMD EPYC).", "Together these used 44 vCPU-hours.", "These runs were for 6 cuts of its faces together."]}}